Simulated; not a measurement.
{"formula": "MgGaAlO4", "space_group": "P4_122", "property": "infrared spectrum", "method": {"name": "r²SCAN, from the harmonic vibrations at Γ and the Born charges", "program": "dft", "known_error": "In our tests of r²SCAN on 200 measured infrared and Raman lines of 41 crystals, half of the frequencies were within 1.6% and nine in ten within 7%, soft ones worst, but no intensity was compared with a measurement."}, "notes": ["By symmetry, the optical modes are 9A1 + 10B1 + 11B2, seen in Raman spectra alone; 11A2, seen in infrared spectra alone; and 20E, seen in both Raman and infrared spectra.", "Only a few kinds of bond are examined in naming a mode's motion, so it may also stretch others.", "The lines are at their harmonic, transverse frequencies. Stability away from Γ wasn't calculated. Intensities are areas, averaged over directions and for a mole of the formula as it's written. A relative one has the largest as 100, and is null where symmetry forbids the line. Brackets give the direction of the field that is absorbed. Only the main shares of the kinetic energy are given.", "The remaining notes are on the crystal's structure and ground state.", "The gap in r²SCAN is typically 20 to 30% too narrow, by our tests."], "caution": "Some of these results are doubtful; see the notes after them.", "structure": {"cell": {"a": 5.774, "c": 8.158}, "sites": [["Mg", "4a", 0, 0.2442, 0], ["Ga", "4b", 0.5, 0.2418, 0], ["Al", "4c", 0.2535, 0.2535, 0.375], ["O", "8d", 0.0036, 0.2579, 0.7477], ["O", "8d", 0.2579, 0.4927, 0.9932]], "relaxed_in": "r²SCAN", "starting_structure": "a calculated one from the Open Quantum Materials Database"}, "values": {"infrared_active_lines": 31, "strongest_line_cm-1": 428, "its_intensity_km_per_mol": 1048, "total_intensity_km_per_mol": 4770, "highest_polar_longitudinal_frequency_cm-1": 834, "lines": [{"frequency_cm-1": 156, "symmetry": "B1", "relative_intensity": null, "raman_active": true, "kinetic_energy": "Ga 82%"}, {"frequency_cm-1": 160, "symmetry": "B2", "relative_intensity": null, "raman_active": true, "kinetic_energy": "Ga 75%"}, {"frequency_cm-1": 162, "symmetry": "E (⊥ c)", "relative_intensity": 0, "raman_active": true, "kinetic_energy": "Ga 80%"}, {"frequency_cm-1": 167, "symmetry": "A2 (∥ c)", "relative_intensity": 0, "raman_active": false, "kinetic_energy": "Ga 67%, Mg 17%, O 16%"}, {"frequency_cm-1": 180, "symmetry": "A1", "relative_intensity": null, "raman_active": true, "kinetic_energy": "Ga 60%, O 17%, Al 16%"}, {"frequency_cm-1": 215, "symmetry": "B1", "relative_intensity": null, "raman_active": true, "kinetic_energy": "Mg 58%, O 28%"}, {"frequency_cm-1": 235, "symmetry": "E (⊥ c)", "relative_intensity": 2, "raman_active": true, "kinetic_energy": "Ga 73%"}, {"frequency_cm-1": 247, "symmetry": "B2", "relative_intensity": null, "raman_active": true, "kinetic_energy": "Ga 62%, O 17%"}, {"frequency_cm-1": 254, "symmetry": "A2 (∥ c)", "relative_intensity": 1, "raman_active": false, "kinetic_energy": "Ga 46%, Al 20%, Mg 20%"}, {"frequency_cm-1": 261, "symmetry": "E (⊥ c)", "relative_intensity": 3, "raman_active": true, "kinetic_energy": "Mg 37%, Ga 37%"}, {"frequency_cm-1": 291, "symmetry": "A2 (∥ c)", "relative_intensity": 1, "raman_active": false, "kinetic_energy": "O 41%, Al 40%"}, {"frequency_cm-1": 292, "symmetry": "A1", "relative_intensity": null, "raman_active": true, "kinetic_energy": "Mg 40%, Ga 32%, O 18%"}, {"frequency_cm-1": 292, "symmetry": "B2", "relative_intensity": null, "raman_active": true, "kinetic_energy": "O 46%, Al 39%"}, {"frequency_cm-1": 295, "symmetry": "E (⊥ c)", "relative_intensity": 0, "raman_active": true, "kinetic_energy": "Mg 45%, O 21%, Al 19%"}, {"frequency_cm-1": 303, "symmetry": "A2 (∥ c)", "relative_intensity": 2, "raman_active": false, "kinetic_energy": "O 51%, Mg 28%"}, {"frequency_cm-1": 307, "symmetry": "B1", "relative_intensity": null, "raman_active": true, "kinetic_energy": "O 51%, Al 49%"}, {"frequency_cm-1": 310, "symmetry": "E (⊥ c)", "relative_intensity": 0, "raman_active": true, "kinetic_energy": "O 52%, Al 45%"}, {"frequency_cm-1": 319, "symmetry": "B2", "relative_intensity": null, "raman_active": true, "kinetic_energy": "Mg 71%"}, {"frequency_cm-1": 339, "symmetry": "E (⊥ c)", "relative_intensity": 2, "raman_active": true, "kinetic_energy": "O 62%, Al 31%"}, {"frequency_cm-1": 347, "symmetry": "E (⊥ c)", "relative_intensity": 7, "raman_active": true, "kinetic_energy": "O 69%, Al 19%"}, {"frequency_cm-1": 350, "symmetry": "A1", "relative_intensity": null, "raman_active": true, "kinetic_energy": "O 95%"}, {"frequency_cm-1": 356, "symmetry": "A2 (∥ c)", "relative_intensity": 0, "raman_active": false, "kinetic_energy": "O 93%"}, {"frequency_cm-1": 359, "symmetry": "B2", "relative_intensity": null, "raman_active": true, "kinetic_energy": "O 96%"}, {"frequency_cm-1": 360, "symmetry": "E (⊥ c)", "relative_intensity": 20, "raman_active": true, "kinetic_energy": "O 86%"}, {"frequency_cm-1": 394, "symmetry": "E (⊥ c)", "relative_intensity": 36, "raman_active": true, "kinetic_energy": "O 61%, Ga 18%, Mg 17%"}, {"frequency_cm-1": 402, "symmetry": "A2 (∥ c)", "relative_intensity": 77, "raman_active": false, "kinetic_energy": "O 63%, Mg 26%"}, {"frequency_cm-1": 408, "symmetry": "B1", "relative_intensity": null, "raman_active": true, "kinetic_energy": "O 37%, Al 33%, Mg 20%"}, {"frequency_cm-1": 414, "symmetry": "A1", "relative_intensity": null, "raman_active": true, "kinetic_energy": "O 38%, Mg 33%, Al 25%"}, {"frequency_cm-1": 428, "symmetry": "E (⊥ c)", "relative_intensity": 100, "raman_active": true, "kinetic_energy": "Mg 56%, O 38%"}, {"frequency_cm-1": 431, "symmetry": "B2", "relative_intensity": null, "raman_active": true, "kinetic_energy": "O 76%, Ga 17%"}, {"frequency_cm-1": 436, "symmetry": "A2 (∥ c)", "relative_intensity": 3, "raman_active": false, "kinetic_energy": "O 65%, Mg 23%"}, {"frequency_cm-1": 440, "symmetry": "A1", "relative_intensity": null, "raman_active": true, "kinetic_energy": "O 87%"}, {"frequency_cm-1": 441, "symmetry": "B1", "relative_intensity": null, "raman_active": true, "kinetic_energy": "O 85%"}, {"frequency_cm-1": 443, "symmetry": "E (⊥ c)", "relative_intensity": 1, "raman_active": true, "kinetic_energy": "O 80%, Mg 17%"}, {"frequency_cm-1": 444, "symmetry": "B2", "relative_intensity": null, "raman_active": true, "kinetic_energy": "O 70%"}, {"frequency_cm-1": 451, "symmetry": "B1", "relative_intensity": null, "raman_active": true, "kinetic_energy": "O 91%"}, {"frequency_cm-1": 452, "symmetry": "A2 (∥ c)", "relative_intensity": 1, "raman_active": false, "kinetic_energy": "O 69%"}, {"frequency_cm-1": 494, "symmetry": "E (⊥ c)", "relative_intensity": 0, "raman_active": true, "kinetic_energy": "O 82%"}, {"frequency_cm-1": 495, "symmetry": "A2 (∥ c)", "relative_intensity": 5, "raman_active": false, "kinetic_energy": "Mg 43%, Al 28%"}, {"frequency_cm-1": 497, "symmetry": "E (⊥ c)", "relative_intensity": 12, "raman_active": true, "kinetic_energy": "Mg 34%, Al 27%, O 23%"}, {"frequency_cm-1": 514, "symmetry": "B2", "relative_intensity": null, "raman_active": true, "kinetic_energy": "Mg 84%"}, {"frequency_cm-1": 514, "symmetry": "E (⊥ c)", "relative_intensity": 0, "raman_active": true, "kinetic_energy": "O 93%"}, {"frequency_cm-1": 551, "symmetry": "A1", "relative_intensity": null, "raman_active": true, "kinetic_energy": "O 94%"}, {"frequency_cm-1": 555, "symmetry": "B2", "relative_intensity": null, "raman_active": true, "kinetic_energy": "O 95%"}, {"frequency_cm-1": 560, "symmetry": "E (⊥ c)", "relative_intensity": 2, "raman_active": true, "kinetic_energy": "O 78%"}, {"frequency_cm-1": 565, "symmetry": "B1", "relative_intensity": null, "raman_active": true, "kinetic_energy": "O 78%, Al 16%"}, {"frequency_cm-1": 573, "symmetry": "E (⊥ c)", "relative_intensity": 0, "raman_active": true, "kinetic_energy": "O 77%, Al 23%"}, {"frequency_cm-1": 580, "symmetry": "B1", "relative_intensity": null, "raman_active": true, "kinetic_energy": "O 86%"}, {"frequency_cm-1": 589, "symmetry": "A1", "relative_intensity": null, "raman_active": true, "kinetic_energy": "O 91%"}, {"frequency_cm-1": 612, "symmetry": "A2 (∥ c)", "relative_intensity": 32, "raman_active": false, "kinetic_energy": "O 71%, Al 29%", "motion": "stretches Al–O"}, {"frequency_cm-1": 619, "symmetry": "B1", "relative_intensity": null, "raman_active": true, "kinetic_energy": "O 67%, Al 33%", "motion": "stretches Al–O"}, {"frequency_cm-1": 642, "symmetry": "B2", "relative_intensity": null, "raman_active": true, "kinetic_energy": "O 73%, Al 27%", "motion": "stretches Al–O"}, {"frequency_cm-1": 643, "symmetry": "E (⊥ c)", "relative_intensity": 87, "raman_active": true, "kinetic_energy": "O 73%, Al 26%", "motion": "stretches Al–O"}, {"frequency_cm-1": 654, "symmetry": "E (⊥ c)", "relative_intensity": 18, "raman_active": true, "kinetic_energy": "O 74%, Al 25%", "motion": "stretches Al–O"}, {"frequency_cm-1": 664, "symmetry": "A1", "relative_intensity": null, "raman_active": true, "kinetic_energy": "O 60%, Al 40%", "motion": "stretches Al–O"}, {"frequency_cm-1": 673, "symmetry": "A2 (∥ c)", "relative_intensity": 27, "raman_active": false, "kinetic_energy": "O 68%, Al 31%", "motion": "stretches Al–O"}, {"frequency_cm-1": 703, "symmetry": "B1", "relative_intensity": null, "raman_active": true, "kinetic_energy": "O 67%, Al 32%", "motion": "stretches Al–O"}, {"frequency_cm-1": 708, "symmetry": "E (⊥ c)", "relative_intensity": 9, "raman_active": true, "kinetic_energy": "O 92%", "motion": "stretches Al–O"}, {"frequency_cm-1": 722, "symmetry": "B2", "relative_intensity": null, "raman_active": true, "kinetic_energy": "O 99%", "motion": "stretches Al–O"}, {"frequency_cm-1": 750, "symmetry": "A1", "relative_intensity": null, "raman_active": true, "kinetic_energy": "O 100%", "motion": "stretches Al–O"}, {"frequency_cm-1": 785, "symmetry": "E (⊥ c)", "relative_intensity": 4, "raman_active": true, "kinetic_energy": "O 73%, Al 25%", "motion": "stretches Al–O"}]}, "ground_state": {"method": "r²SCAN", "program": "dft", "energy_above_hull_meV_per_atom": 55, "magnetic_order": "none"}, "notes_on_the_results": {"notes": ["The second strongest line, at 643 cm⁻¹, is 87% as strong as the strongest, so a small error could make them change places.", "The Born charges, as means over directions and each element's atoms, are 1.99 for Mg, 3.10 for Ga, 2.89 for Al and −1.99 for O. A line's dipole needn't follow from the mean Born charges, since their principal values run from −2.45 to −1.67 for O.", "The remaining notes are on the crystal's structure and ground state.", "The crystal lies 55 meV per atom above another structure of this formula, one from OQMD in space group P4_122 too but with its atoms arranged differently."]}, "run_times": {"this_property": ["r²SCAN DFPT Γ-point phonons, permittivity and Born charges with their ground state (28 atoms, 36 k-points, further k-points of its own for the field's response): 87 s on 16 vCPUs (Intel Xeon)."]}}